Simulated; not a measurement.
{"series": "TiCl4* → TiCl3* + Cl* on Al₃Ti(110)", "what_changes": "the layer that covers the face", "about": "These values are gathered from the members' own records, and the series may have further members that aren't given here. A pair of members is compared in the methods that have both. The methods disagree on it if two put it in opposite orders, each by more than any stated margin, and it's otherwise too close to tell if one is within that margin. Signs are counted likewise. A percentage is null where the mean size is within the margin. Agreement between methods doesn't show that they're right.", "quantities": [{"quantity": "the top above the free molecule, in eV", "methods_and_checks": ["Plane-wave PAW DFT. rev-vdW-DF2 made the structures and vibrations, from starts that learned potentials proposed, and r²SCAN+rVV10, optB88-vdW and RPBE are single points on those structures. optB88-vdW is close kin to rev-vdW-DF2, so their agreement shows little. RPBE has no dispersion, so it binds large fragments too weakly, to the slab and to each other. A star marks what is adsorbed. Energies are electronic, with no zero-point energy unless they say so. PET-MAD ran with D3 dispersion. A covered cell keeps its whole layer, and no barrier to getting through that is counted. Against 15 barriers of small molecules on Ru, Rh, Ir and NiAl, derived from measurements (three are those of functionals that match molecular beams, one of them RPBE), the mean absolute error was 0.41 eV (46% of the mean size) in rev-vdW-DF2, 0.50 (55%) in r²SCAN+rVV10, 0.35 (39%) in optB88-vdW and 0.16 (18%) in RPBE. On average rev-vdW-DF2 put the 7 from the gas 0.56 eV (77%) too low, the 5 splittings on the surface 0.29 eV (31%) too low and the 3 recombinations 0.28 eV (22%) too high. In rev-vdW-DF2, 29 differences between them of over 0.2 eV (0.87 on average) were 58% off, and 86% had the right sign. So rev-vdW-DF2 missed our pass mark (0.2 eV and 25%, with differences under 50% off and 85% right in sign). RPBE met it. Trends between faces are barely tested. No measured case had a halogen, a precursor or a large ligand, or was on Mo or a silicide. That check is of clean faces. Among spectators only two values were checked, water's binding among O on Ru and CO's barrier to burning among O on Rh (with 0.44 of a layer, against the measured 0.5), and the mean absolute error was 0.18 eV (20% of the mean size) in rev-vdW-DF2, 0.33 (37%) in r²SCAN+rVV10, 0.18 (21%) in optB88-vdW and 0.27 (30%) in RPBE. These are too few for a pass."], "members": [{"member": "none", "rev-vdW-DF2": -1.78, "r²SCAN+rVV10": -1.96, "optB88-vdW": -1.83, "RPBE": -0.67}, {"member": "CH3CH(CH2)CH3*, 5 in the cell, or 3.6 a nm² (CH3CH(CH2)CH3 is isobutyl, C4H9)", "note": "Its own record lists doubts. ", "rev-vdW-DF2": 0.33, "r²SCAN+rVV10": 0.11, "optB88-vdW": 0.26, "RPBE": 2.75}, {"member": "C2H5*, 8 in the cell, or 5.7 a nm²", "note": "On the lowest proposed path DFT couldn't converge this step's saddle, so the barrier is only an estimate, which may be too high or too low. Its own record lists doubts. ", "rev-vdW-DF2": 0.99, "r²SCAN+rVV10": 0.65, "optB88-vdW": 0.79, "RPBE": 2.26}, {"member": "CH3*, 10 in the cell, or 7.1 a nm²", "note": "On the lowest proposed path DFT couldn't converge this step's saddle, so the barrier is only an estimate, which may be too high or too low. Its own record lists doubts. ", "rev-vdW-DF2": -0.12, "r²SCAN+rVV10": -0.25, "optB88-vdW": -0.11, "RPBE": 2.62}, {"member": "Al*, 24 in the cell, or 17.1 a nm²", "note": "The reactants are still whole on both sides of this saddle, so it only changes how they're bound. Its own record lists doubts.", "rev-vdW-DF2": -0.49, "r²SCAN+rVV10": -0.49, "optB88-vdW": -0.61, "RPBE": 0.37}, {"member": "H*, 24 in the cell, or 17.1 a nm²", "note": "Its own record lists doubts.", "rev-vdW-DF2": -1.14, "r²SCAN+rVV10": -1.39, "optB88-vdW": -1.33, "RPBE": 0.12}, {"member": "Ti*, 25 in the cell, or 17.9 a nm²", "note": "Its own record lists doubts.", "rev-vdW-DF2": -6.62, "r²SCAN+rVV10": -7.11, "optB88-vdW": -6.65, "RPBE": -5.04}], "agreement": {"margin": 0.05, "all methods but RPBE": {"on_each_member's_sign": {"agree": 7, "disagree": 0}, "on_each_pair's_order": {"agree": 21, "disagree": 0}}, "all methods": {"on_each_member's_sign": {"agree": 4, "disagree": 3}, "on_each_pair's_order": {"agree": 19, "disagree": 2}}, "r²SCAN+rVV10 against rev-vdW-DF2": {"on_each_member's_sign": {"agree": 7, "disagree": 0}, "on_each_pair's_order": {"agree": 21, "disagree": 0}, "mean_difference": -0.23, "mean_absolute_difference_as_percent_of_the_mean_size": 14.0, "mean_absolute_difference_in_changes_between_members_as_percent_of_their_mean_size": 7.0}, "optB88-vdW against rev-vdW-DF2": {"on_each_member's_sign": {"agree": 7, "disagree": 0}, "on_each_pair's_order": {"agree": 21, "disagree": 0}, "mean_difference": -0.0929, "mean_absolute_difference_as_percent_of_the_mean_size": 5.8, "mean_absolute_difference_in_changes_between_members_as_percent_of_their_mean_size": 3.6}, "RPBE against rev-vdW-DF2": {"on_each_member's_sign": {"agree": 4, "disagree": 3}, "on_each_pair's_order": {"agree": 19, "disagree": 2}, "mean_difference": 1.61, "mean_absolute_difference_as_percent_of_the_mean_size": 98.0, "mean_absolute_difference_in_changes_between_members_as_percent_of_their_mean_size": 30.6}}}]}